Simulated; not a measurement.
{"formula": "Al2Te2Se", "space_group": "Imm2", "property": "dielectric response", "method": {"name": "r²SCAN perturbation theory for the field, and r²SCAN+rVV10 finite displacements for the vibrations, at 0 K", "program": "dft", "known_error": "In our tests against measurements, in r²SCAN, electronic permittivities of main-group and closed-shell compounds were typically 4% too high (65 crystals), and static ones under 20 were 4% off (85, mostly measured at room temperature)."}, "notes": ["The indices and the reflectance, at normal incidence, hold well below the gap and above the vibrations, and the polarisability is by Clausius and Mossotti's relation. A single permittivity is a mean over directions, and the single index and the reflectance follow from the mean electronic permittivity. The principal indices are listed lowest first, and the birefringence is their spread.", "Tensors have x along a and y in the plane of a and b, and a Born tensor is that of the atom at its site's listed position, with a row for each direction of the field.", "The listed frequencies are harmonic, at Γ and transverse, with each degenerate set given once. Stability away from Γ wasn't calculated.", "The static permittivity is for a cell that keeps its shape, so it leaves out any part from a piezoelectric strain.", "The values leave out spin–orbit coupling.", "The remaining notes are on the crystal's structure and ground state.", "The gap in r²SCAN+rVV10 is typically 20 to 30% too narrow, by our tests."], "values": {"static_permittivity": 8.9, "electronic_permittivity": 6.44, "ionic_permittivity": 2.46, "refractive_index": 2.54, "principal_refractive_indices": [2.492, 2.553, 2.569], "birefringence": 0.076, "reflectance_below_the_gap": 0.189, "electronic_polarisability_Å3_per_formula_unit": 22.9, "static_permittivity_tensor": [[10.4, 0, 0], [0, 8.26, 0], [0, 0, 8.02]], "electronic_permittivity_tensor": [[6.6, 0, 0], [0, 6.52, 0], [0, 0, 6.21]], "born_charges_e": [{"site": "Al", "mean": 2.45, "tensor": [[2.57, 0, 0], [0, 2.58, -0.59], [0, 0.63, 2.21]]}, {"site": "Te", "mean": -1.53, "tensor": [[-2.06, 0, 0], [0, -1.11, -0.6], [0, -0.49, -1.42]]}, {"site": "Se", "mean": -1.84, "tensor": [[-1.01, 0, 0], [0, -2.95, 0], [0, 0, -1.57]]}], "infrared_active_frequencies_cm-1": [56, 92, 106, 131, 171, 267, 291, 314, 379, 399], "permittivity_that_each_adds": [0.41, 0.0, 0.03, 0.05, 0.0, 0.86, 0.46, 0.24, 0.34, 0.07], "other_optical_frequencies_cm-1": [76, 256], "highest_polar_longitudinal_frequency_cm-1": 413}, "structure": {"cell": {"a": 4.132, "b": 12.202, "c": 5.91}, "sites": [["Al", "4d", 0, 0.1529, 0], ["Te", "4d", 0, 0.3427, 0.2169], ["Se", "2a", 0, 0, 0.2362]], "relaxed_in": "r²SCAN+rVV10", "starting_structure": "a calculated one, made by putting other elements into a structure from the Materials Project or the Crystallography Open Database and relaxing it with the learned potential PET-OMat"}, "ground_state": {"method": "r²SCAN+rVV10", "program": "dft", "energy_above_hull_meV_per_atom": 22, "magnetic_order": "none"}, "notes_on_the_results": {"notes": ["Of the 2.46 that the ions add to the mean permittivity, 0.86 comes from the vibration at 267 cm⁻¹ (kinetic energy 83% Al and 17% Te), 0.46 from that at 291 cm⁻¹ (84% Al and 16% Te) and 0.41 from that at 56 cm⁻¹ (80% Se and 18% Te). The polar vibrations' mean frequency, weighted by what each adds and taken over inverse squares, is 124 cm⁻¹.", "The lowest optical vibration's kinetic energy is 80% Se and 18% Te, and the highest one's 86% Al and 13% Se."]}, "run_times": {"this_property": ["r²SCAN+rVV10 finite-difference Γ-point phonons with their ground state (5 atoms, 120 k-points): 47 s on 4 vCPUs (AMD EPYC 9R45).", "r²SCAN DFPT permittivity and Born charges with their ground state (5 atoms, 120 k-points, 360-point k-mesh for the density and further k-points of its own for the field's response): 64 s on 4 vCPUs (Intel Xeon 6975P-C).", "Together these used 7.4 vCPU-minutes."]}}